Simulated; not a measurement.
{"formula": "TiVPt6", "space_group": "P4/mmm", "property": "magnetic moments under pressure", "method": {"name": "r²SCAN, from cells of slightly less and more volume with the shape and atoms relaxed, at 0 K", "program": "dft", "known_error": "In our tests of r²SCAN on three strongly magnetic metals, the net moment's fall with pressure was within 12% of the measured one in two of them, but three times too small in YFe₂, and in 29 crystals whose d ln m/d ln V was 1 or more, another meta-GGA found no magnetic order in half, and typically differed by a factor of two in the rest."}, "notes": ["The values leave out spin–orbit coupling.", "The remaining notes are on the crystal's structure and ground state.", "r²SCAN can give a metal moments that are too large, or that the real one lacks, and can choose the wrong order."], "structure": {"cell": {"a": 3.912, "c": 7.825}, "sites": [["Ti", "1a", 0, 0, 0], ["V", "1b", 0, 0, 0.5], ["Pt", "1c", 0.5, 0.5, 0], ["Pt", "1d", 0.5, 0.5, 0.5], ["Pt", "4i", 0, 0.5, 0.2489]], "relaxed_in": "r²SCAN", "starting_structure": "a calculated one from the Alexandria database"}, "values": {"log_moment_slope_with_log_volume": 0.82, "hydrostatic_bulk_modulus_GPa": 253}, "ground_state": {"method": "r²SCAN", "program": "dft", "energy_above_hull_meV_per_atom": 2, "magnetic_order": "ferromagnetic"}, "notes_on_the_results": {"notes": ["With 2% less and more volume (steps of 0.02 in ln V), and the shape and atoms relaxed, in the same magnetic order, the pressure changes by +5.31 and −4.79 GPa, which is a bulk modulus of 253 GPa. Each 1% of volume changes a by 0.34% and c by 0.32%.", "The integral of the spin density's size, which is 0.30 μB per atom, changes by −1.59% when squeezed and by +1.71% when stretched, so d ln m/d ln V is 0.82. The net moment changes by −0.012 and +0.012 μB per formula unit."]}, "run_times": {"this_property": ["r²SCAN relaxation in a fixed cell, 5 runs (8 atoms, 810 k-points, spin-polarised): from 15 s (1 step) to 21 s (3 steps) on 16 vCPUs (AMD EPYC), summing to 90 s."]}}